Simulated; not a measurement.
{"fragment": "SiCH3", "formula": "SiCH3", "face": "Ru(0001)", "about": "Part of a network of reactions for the thermal atomic layer deposition of Ru on itself. The slab was cut from the crystal at rev-vdW-DF2's lattice (a = 2.711, c = 4.276 Å), and is 6.4 Å thick, with its lowest 50% of atoms held. In rev-vdW-DF2's tests of this slab with Cl, CO and an adatom, a finer k-mesh than the energies' moved an energy of adsorption by up to 0.01 eV (0.5%), a wider cell (where the site was the same) by 0.01 eV (0.6%), and more held layers by 0.07 eV (3.3%), where the percentages are of those energies' mean size.", "method": "Plane-wave PAW DFT. rev-vdW-DF2 made the structures and vibrations, from starts that learned potentials proposed, and r²SCAN+rVV10, optB88-vdW and RPBE are single points on those structures. optB88-vdW is close kin to rev-vdW-DF2, so their agreement shows little, and RPBE has no dispersion, so it binds large fragments too weakly. A star marks what is adsorbed. Each fragment is alone in its cell on a clean face, where a film that grows is crowded and rough. Energies are electronic, with no zero-point energy unless they say so. The slab is Ru64, with its lowest 32 atoms held, in a cell of 1.02 nm² by 22.5 Å, with a dipole correction. Its k-mesh is 2×2 shifted for structures and 3×3 shifted for energies, which are extrapolated from a Gaussian smearing of 0.2 eV. Each energy had a search for lower electronic states. rev-vdW-DF2's also tested for a magnet, and the other methods have spin only where it found one. Free molecules and solids were relaxed in rev-vdW-DF2 too, in cells and meshes of their own, and each method has one cutoff for them and the slab. Atoms count as bonded within 1.22 times the sum of their covalent radii plus 0.1 Å, and hollows of different stacking aren't told apart. Wavenumbers are with the slab held still, so by the reduced mass the stretch of a bond to one of its atoms is too low, by up to about half where that atom is much the lighter.", "search": "The learned potential PET-MAD relaxed 40 starts, which were made by docking it at random sites. It then tried 16 changes to the lowest. Another learned potential relaxed 96 more starts. DFT relaxed 2 of the proposed structures.", "known_errors": ["Against 9 binding energies of H, O and small molecules on Ru, Rh and Ir, derived from measurements, the mean absolute error was 0.33 eV (29% of the mean size) in rev-vdW-DF2, 0.49 (43%) in r²SCAN+rVV10, 0.33 (29%) in optB88-vdW and 0.29 (25%) in RPBE. In rev-vdW-DF2, all of them were too strong. RPBE's error is mostly that of NH₃ and two alkanes, which it binds too weakly or not at all. In rev-vdW-DF2, 7 differences between them of over 0.2 eV (0.61 on average) were 25% off, and 100% had the right sign. So rev-vdW-DF2 missed our pass mark (0.2 eV and 25%, with differences under 50% off and 85% right in sign). Trends between faces are barely tested. No measured case had a halogen, a precursor or a large ligand, or was on Mo or a compound.", "A random 75 early fragments were searched again, about three times as hard and from another seed. In rev-vdW-DF2 that found a state over 0.1 eV lower (3% of a mean formation energy) in 6 of them, by at most 0.8 eV. The larger ones among them had had about 50 to 65 starts on PET-MAD, where later ones have 112."], "formation_energy_eV": {"reaction": "CH4(g) + SiH4(g) → SiCH3* + 2.5 H2(g)", "rev-vdW-DF2": -1.57, "r²SCAN+rVV10": -1.69, "optB88-vdW": -1.46, "RPBE": -1.0, "range": "0.69 eV, 48% of their mean size (0.23 eV without RPBE)", "signs": "agree"}, "in_rev-vdW-DF2": {"bonded": "Si to 3 Ru", "bonds_to_the_slab_Å": {"Si5–Ru(s)": [2.38, 2.38, 2.38]}, "own_bonds_Å": {"C1–H2": 1.1, "C1–H3": 1.1, "C1–H4": 1.1, "C1–Si5": 1.88}, "bader_charge_e": 0.54, "bader_charges_e": {"C1": -0.73, "H2": 0.04, "H3": 0.04, "H4": 0.04, "Si5": 1.15}, "work_function_eV": {"clean": 5.3, "with_it": 4.81}, "d_band_centre_of_the_bonded_atoms_when_clean_eV": -1.46, "largest_move_of_a_slab_atom_Å": 0.1, "wavenumbers_cm-1": "69 87 92 188 188 284 706 718 718 1208 1388 1388 2942 3029 3030", "poses_and_their_eV_above_it_on_the_structures_mesh": [["Si to 3 Ru", 0.0], ["Si to 3 Ru", 0.12]], "structure_Å": "C1 0.00 0.00 3.63; H2 0.93 0.45 4.01; H3 -0.85 0.58 4.01; H4 -0.08 -1.03 4.01; Si5 0.00 0.00 1.76; Ru(s) 0.00 1.65 0.05; Ru(s) 1.43 -0.83 0.04; Ru(s) -1.43 -0.82 0.05"}, "run_times": ["a search for a fragment's poses with the learned potential PET-MAD (69 atoms): 115 s on 16 vCPUs (Intel Xeon).", "relaxations with a learned potential, and not DFT (69 atoms): 12 s on one shared H100.", "rev-vdW-DF2 relaxation of a slab, 3 runs (64 to 69 atoms): 29 to 198 s each on 16 vCPUs (AMD EPYC).", "rev-vdW-DF2 single point on a slab, with a search for lower electronic states, 3 runs (64 to 69 atoms): 16 to 320 s each on 16 vCPUs (AMD EPYC).", "r²SCAN+rVV10 single point on a slab, with a search for lower electronic states, 2 runs (64 to 69 atoms): 130 to 226 s each on 16 vCPUs (AMD EPYC, Intel Xeon).", "optB88-vdW single point on a slab, with a search for lower electronic states, 2 runs (64 to 69 atoms): 32 to 54 s each on 16 vCPUs (AMD EPYC).", "RPBE single point on a slab, with a search for lower electronic states, 2 runs (64 to 69 atoms): 24 to 97 s each on 16 vCPUs (AMD EPYC, Intel Xeon).", "rev-vdW-DF2 force constants of an adsorbate by finite differences in the DFT code (69 atoms): 399 s on 16 vCPUs (Intel Xeon)."]}